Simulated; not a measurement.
{"formula": "CdZn3O4", "space_group": "Pmn2_1", "property": "phonon spectrum", "method": {"name": "harmonic phonons by finite displacements in r²SCAN", "program": "The DFT code for the forces and phonopy 4.13 for the interpolation, with our own scripts for the force constants and sums", "known_error": "In our tests of r²SCAN on insulators without moments, the highest optical frequency at Γ, without any longitudinal shift, was typically 1.3% from the measured one (91 crystals) and the entropy at 298 K 1.2% (62), with nine in ten within about 6 and 4%, but one soft polar mode was 30% too low."}, "notes": ["The force constants are from frozen waves at 8 distinct wavevectors, on a superlattice that is at least 10 Å across.", "The LO–TO splitting is from Born charges and ε∞ found by perturbation theory with r²SCAN.", "The optical frequencies at Γ are without the shift of the longitudinal modes.", "The sums over the modes are given whether or not the crystal survives to each temperature, and leave out anharmonicity and thermal expansion.", "An instability between the calculated wavevectors could be missed, as could a weak one to a uniform strain.", "The Debye temperature is that of a Debye spectrum with the same mean frequency, and can lie far from the usual one, which rests on the sound waves.", "The dispersion's lines are in the reciprocal axes of the conventional cell, and run from Γ up to the wave that doubles the primitive cell. A point with * is interpolated, which is least sure for the lowest branches, and can make a real mode imaginary. At ζ = 0 the longitudinal modes have their shift for that direction.", "Wavevectors q are in the reciprocal axes of the conventional cell.", "The remaining notes are on the crystal's structure and ground state.", "The gap of an oxide of Zn, Cd, In or tetravalent Sn in r²SCAN is often half the real one."], "caution": "The crystal's structure or ground state is in some doubt; see the notes after the results.", "values": {"has_imaginary_modes": false, "highest_frequency_cm-1": 556, "optical_frequencies_at_gamma_cm-1": [67, 74, 85, 89, 102, 112, 113, 118, 124, 128, 140, 154, 158, 161, 200, 207, 216, 226, 229, 240, 248, 350, 371, 378, 380, 398, 403, 409, 426, 433, 436, 443, 450, 451, 466, 488, 488, 496, 501, 508, 513, 520, 532, 537, 547], "highest_longitudinal_frequency_at_gamma_cm-1": 553, "frequencies_at_zone_boundary_cm-1": {"q = (0, 1/2, 0)": [45, 61, 63, 65, 66, 81, 94, 94, 108, 108, 121, 129, 138, 144, 153, 157, 160, 162, 213, 213, 230, 236, 240, 241, 359, 368, 386, 394, 404, 407, 412, 422, 433, 450, 451, 454, 468, 472, 474, 498, 499, 510, 519, 527, 528, 538, 542, 556], "q = (1/2, 0, 0)": [56, 56, 60, 60, 95, 95, 107, 107, 120, 120, 132, 132, 144, 144, 145, 145, 162, 162, 211, 211, 221, 221, 238, 238, 361, 361, 395, 395, 420, 420, 421, 421, 450, 450, 458, 458, 474, 474, 481, 481, 505, 505, 524, 524, 529, 529, 544, 544], "q = (0, 0, 1/2)": [57, 57, 58, 58, 67, 67, 93, 93, 103, 103, 109, 109, 133, 133, 140, 140, 169, 169, 233, 233, 235, 235, 248, 248, 381, 381, 391, 391, 393, 393, 420, 420, 445, 445, 450, 450, 463, 463, 472, 472, 500, 500, 530, 530, 539, 539, 548, 548], "q = (1/2, 0, 1/2)": [62, 62, 74, 74, 87, 87, 100, 100, 102, 102, 109, 109, 143, 143, 148, 148, 180, 180, 198, 198, 238, 238, 242, 242, 371, 371, 402, 402, 413, 413, 427, 427, 436, 436, 450, 450, 473, 473, 482, 482, 490, 490, 534, 534, 538, 538, 544, 544], "q = (0, 1/2, 1/2)": [69, 69, 71, 71, 84, 84, 95, 95, 110, 110, 112, 112, 113, 113, 116, 116, 191, 191, 209, 209, 245, 245, 249, 249, 376, 376, 401, 401, 416, 416, 422, 422, 445, 445, 446, 446, 452, 452, 460, 460, 502, 502, 535, 535, 538, 538, 552, 552], "q = (1/2, 1/2, 1/2)": [69, 69, 81, 81, 90, 90, 107, 107, 111, 111, 116, 116, 120, 120, 121, 121, 211, 211, 216, 216, 221, 221, 231, 231, 372, 372, 407, 407, 424, 424, 431, 431, 442, 442, 448, 448, 453, 453, 466, 466, 498, 498, 533, 533, 542, 542, 547, 547], "q = (1/2, 1/2, 0)": [70, 70, 78, 78, 81, 81, 92, 92, 118, 118, 126, 126, 154, 154, 158, 158, 178, 178, 190, 190, 221, 221, 235, 235, 365, 365, 403, 403, 408, 408, 415, 415, 449, 449, 460, 460, 474, 474, 488, 488, 491, 491, 525, 525, 537, 537, 545, 545]}, "dispersion_cm-1": {"(ζ, 0, 0)": {"ζ = 0": [0, 0, 0, 67, 74, 85, 89, 103, 112, 113, 118, 124, 128, 140, 154, 158, 161, 200, 207, 216, 226, 229, 240, 248, 350, 371, 380, 398, 403, 409, 426, 431, 436, 443, 450, 450, 466, 488, 488, 495, 501, 508, 509, 520, 532, 536, 537, 547], "ζ = 1/4*": [28, 30, 66, 77, 78, 86, 93, 107, 110, 118, 122, 124, 136, 137, 152, 157, 162, 182, 212, 214, 219, 227, 237, 244, 353, 368, 383, 404, 409, 419, 421, 430, 430, 451, 455, 457, 461, 483, 490, 491, 503, 504, 515, 524, 530, 535, 540, 546], "ζ = 1/2": [56, 56, 60, 60, 95, 95, 107, 107, 120, 120, 132, 132, 144, 144, 145, 145, 162, 162, 211, 211, 221, 221, 238, 238, 361, 361, 395, 395, 420, 420, 421, 421, 450, 450, 458, 458, 474, 474, 481, 481, 505, 505, 524, 524, 529, 529, 544, 544]}, "(0, ζ, 0)": {"ζ = 0": [0, 0, 0, 67, 74, 85, 89, 102, 112, 113, 118, 124, 128, 140, 154, 158, 161, 200, 207, 216, 226, 229, 240, 248, 350, 372, 378, 398, 403, 409, 425, 433, 436, 443, 450, 451, 464, 488, 488, 496, 501, 507, 513, 519, 520, 537, 541, 553], "ζ = 1/4*": [30, 33, 65, 75, 82, 87, 89, 93, 103, 114, 116, 121, 122, 139, 141, 162, 163, 198, 207, 212, 232, 235, 235, 244, 354, 371, 382, 398, 409, 410, 414, 427, 437, 441, 446, 453, 462, 477, 491, 495, 498, 510, 515, 523, 526, 539, 540, 555], "ζ = 1/2": [45, 61, 63, 65, 66, 81, 94, 94, 108, 108, 121, 129, 138, 144, 153, 157, 160, 162, 213, 213, 230, 236, 240, 241, 359, 368, 386, 394, 404, 407, 412, 422, 433, 450, 451, 454, 468, 472, 474, 498, 499, 510, 519, 527, 528, 538, 542, 556]}, "(0, 0, ζ)": {"ζ = 0": [0, 0, 0, 67, 74, 85, 89, 102, 112, 113, 118, 124, 129, 140, 154, 158, 161, 200, 207, 216, 226, 229, 240, 248, 371, 378, 380, 398, 403, 409, 417, 426, 433, 443, 450, 451, 466, 486, 488, 496, 496, 508, 513, 520, 532, 534, 539, 547], "ζ = 1/4*": [33, 34, 67, 71, 71, 86, 88, 99, 103, 105, 111, 117, 126, 139, 139, 142, 150, 210, 215, 226, 232, 235, 241, 247, 373, 382, 384, 396, 399, 403, 413, 430, 431, 446, 448, 453, 466, 476, 477, 484, 495, 506, 525, 525, 535, 537, 545, 548], "ζ = 1/2": [57, 57, 58, 58, 67, 67, 93, 93, 103, 103, 109, 109, 133, 133, 140, 140, 169, 169, 233, 233, 235, 235, 248, 248, 381, 381, 391, 391, 393, 393, 420, 420, 445, 445, 450, 450, 463, 463, 472, 472, 500, 500, 530, 530, 539, 539, 548, 548]}}, "density_of_states": {"bin_width_cm-1": 40, "percent_of_modes": [1, 9, 14, 11, 3, 10, 2, 0, 0, 6, 12, 13, 7, 12]}, "mean_frequency_cm-1": 301, "mean_frequency_by_element_cm-1": {"Cd": 123, "Zn": 183, "O": 434}, "debye_temperature_of_the_mean_frequency_K": 577, "widest_gap_cm-1": 101, "branch_groups": [{"branches": 24, "range_cm-1": [0, 249], "kinetic_energy_percent": {"Zn": 68, "Cd": 23}}, {"branches": 24, "range_cm-1": [350, 556], "kinetic_energy_percent": {"O": 91}}], "zero_point_energy_meV_per_atom": 56.0, "vibrational_free_energy_meV_per_atom": {"50 K": 56, "100 K": 53, "200 K": 41, "298 K": 20, "600 K": -81, "1000 K": -272}, "vibrational_entropy_J_per_K_mol_atoms": {"50 K": 2.4, "100 K": 7.4, "200 K": 16.4, "298 K": 23.9, "600 K": 39.4, "1000 K": 51.7}, "isochoric_heat_capacity_J_per_K_mol_atoms": {"50 K": 4.7, "100 K": 9.7, "200 K": 16.7, "298 K": 20.3, "600 K": 23.6, "1000 K": 24.4}, "isochoric_specific_heat_at_298_K_J_per_g_K": 0.436, "mean_on_site_force_constant_N_per_m": {"Cd": 155, "Zn": 172, "O": 189}, "rms_displacement_along_one_axis_at_298_K_Å": {"Cd": 0.102, "Zn": 0.092, "O": 0.092}, "rms_displacement_along_one_axis_at_0_K_Å": {"Cd": 0.041, "Zn": 0.043, "O": 0.055}, "rms_displacement_by_axis_at_298_K_Å": {"Cd": {"a": 0.097, "b": 0.099, "c": 0.109}, "Zn": {"a": 0.09, "b": 0.091, "c": 0.095}, "O": {"a": 0.09, "b": 0.091, "c": 0.096}}}, "structure": {"cell": {"a": 6.657, "b": 5.757, "c": 5.338}, "sites": [["Cd", "2a", 0, 0.1637, 0], ["Zn", "2a", 0, 0.8226, 0.4986], ["Zn", "4b", 0.2486, 0.3361, 0.5005], ["O", "2a", 0, 0.1585, 0.583], ["O", "2a", 0, 0.8025, 0.129], ["O", "4b", 0.2325, 0.6545, 0.6319]], "relaxed_in": "r²SCAN", "starting_structure": "a calculated one from the Alexandria database"}, "ground_state": {"method": "r²SCAN", "program": "dft", "energy_above_hull_meV_per_atom": 25, "magnetic_order": "none"}, "notes_on_the_results": {"notes": ["The zone's boundary is listed only where a wave doubles the cell. The softest mode there has 47% of its kinetic energy on Cd, 40% on Zn and 14% on O, and moves the atoms mostly along a. Cd moves furthest.", "The remaining notes are on the crystal's structure and ground state.", "Learned potentials relaxed some other structures of this formula and put them higher, and DFT didn't calculate them, so one may still be lower."]}, "run_times": {"this_property": ["r²SCAN single point (16 atoms, 256 k-points): 56 s on 4 vCPUs (AMD EPYC).", "r²SCAN single point, 121 runs: from 18 s (16 atoms, 256 k-points) to 72 s (32 atoms, 128 k-points) on 16 vCPUs, summing to 87 min.", "r²SCAN DFPT permittivity and Born charges with their ground state (16 atoms, 200 k-points, 990-point k-mesh for the density and further k-points of its own for the field's response): 5.7 min on 16 vCPUs (AMD EPYC).", "phonopy, phonon spectrum and thermal properties from given force constants (16 atoms): 3 s on 4 vCPUs (AMD EPYC).", "phonopy, phonon density of states from given force constants (16 atoms): 2 s on 4 vCPUs (AMD EPYC).", "phonopy, phonon dispersion from given force constants (16 atoms): 1 s on 4 vCPUs (AMD EPYC).", "Together these used 25 vCPU-hours."]}}